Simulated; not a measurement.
{"formula": "C21H14N2OS", "space_group": "P-1", "property": "orbital make-up of the electronic states", "method": {"name": "r²SCAN+rVV10, with Löwdin's projections of the states", "program": "our DFT code", "known_error": "In our tests on 61 crystals, our DFT code and VASP agreed within 0.05 eV on a centre and 1 point on a share nine times in ten, but another choice of orbitals often changes a share by 10 to 60% of itself, and typically moves a centre by 0.1 eV, or by 0.3 for an early metal's d and 0.7 for a metal's p."}, "notes": ["Our DFT code projects the states on free atoms' orbitals, made orthogonal by Löwdin's method, and our own script averages over energy, so counts and shares are approximate.", "A shell's centre is the mean energy of the middle 80% of its filled states, over all its element's atoms, and its marks are the means around their 10% and 90% points. Its count includes its share of the bonds, so a formally empty shell has one too.", "What a shell has below the lowest energy that is counted, as in the 2s bands of N, O and F, is left out, so its count can be short.", "Energies are from the valence-band top, and states are counted down to −12 eV. A shell may have gaps between its marks, so its centre is a mean and needn't be a level. Weight in a distant band can pull a mark far out, and the centre too.", "The shares of the highest filled and the lowest empty state are means over any states that are degenerate with them. Those within 0.3 eV can differ, since a flatter band nearby can outweigh that state.", "The rest of the states lies in shells that aren't named, such as most elements' outer s, or in no orbital, as between the atoms.", "The remaining notes are on the crystal's structure and ground state.", "In a crystal of molecules, the gap in r²SCAN+rVV10 was typically 35 to 45% narrower than by G₀W₀ in our tests."], "structure": {"cell": {"a": 8.131, "b": 8.536, "c": 11.793, "alpha": 101.41, "beta": 101.18, "gamma": 93.73}, "sites": [["C", "2i", -0.0016, 0.1761, 0.2591], ["C", "2i", 0.0372, 0.0718, 0.1638], ["C", "2i", 0.0748, 0.3403, 0.8647], ["C", "2i", 0.1001, 0.4283, 0.7796], ["C", "2i", 0.1267, 0.28, 0.3398], ["C", "2i", 0.1613, 0.3897, 0.98], ["C", "2i", 0.1823, 0.8176, 0.7277], ["C", "2i", 0.2033, 0.0698, 0.1498], ["C", "2i", 0.2089, 0.5673, 0.8104], ["C", "2i", 0.2117, 0.9766, 0.5541], ["C", "2i", 0.2177, 0.8485, 0.6134], ["C", "2i", 0.2668, 0.9348, 0.45], ["C", "2i", 0.2761, 0.7155, 0.5546], ["C", "2i", 0.2862, 0.5884, 0.6219], ["C", "2i", 0.276, 0.5305, 0.0142], ["C", "2i", 0.2918, 0.2807, 0.3247], ["C", "2i", 0.2991, 0.6233, 0.9292], ["C", "2i", 0.3306, 0.1754, 0.2295], ["C", "2i", 0.3728, 0.5846, 0.1303], ["C", "2i", 0.4823, 0.7222, 0.1569], ["C", "2i", 0.4933, 0.8061, 0.0667], ["H", "2i", -0.0162, 0.2345, 0.8381], ["H", "2i", 0.0319, 0.3881, 0.6886], ["H", "2i", 0.0631, 1.0079, 0.8997], ["H", "2i", 0.0982, 0.3607, 0.4151], ["H", "2i", 0.1423, 0.323, 0.0466], ["H", "2i", 0.1707, 0.0931, 0.5836], ["H", "2i", 0.2332, 0.9871, 0.076], ["H", "2i", 0.2645, 0.8993, 0.8038], ["H", "2i", 0.2777, 1.0079, 0.3863], ["H", "2i", 0.3891, 0.3628, 0.3887], ["H", "2i", 0.3606, 0.5156, 0.1968], ["H", "2i", 0.4584, 0.1772, 0.2154], ["H", "2i", 0.4227, 0.0832, 0.9145], ["H", "2i", 0.4395, 0.2354, 0.7552], ["O", "2i", 0.3333, 0.4548, 0.5991], ["N", "2i", 0.2322, 0.654, 0.7239], ["N", "2i", 0.406, 0.7608, 0.9571], ["S", "2i", 0.3271, 0.7439, 0.4261]], "relaxed_in": "r²SCAN+rVV10", "starting_structure": "a measured one from the Crystallography Open Database"}, "values": {"filled_shells": {"C 2p": {"electrons_per_atom": 2.8, "centre_eV": -4.84, "lower_mark_eV": -9.4, "upper_mark_eV": -1.0}, "H 1s": {"electrons_per_atom": 0.7, "centre_eV": -5.87, "lower_mark_eV": -9.8, "upper_mark_eV": -3.1}, "O 2p": {"electrons_per_atom": 4.6, "centre_eV": -2.99, "lower_mark_eV": -6.3, "upper_mark_eV": -0.8}, "N 2p": {"electrons_per_atom": 3.5, "centre_eV": -4.16, "lower_mark_eV": -9.6, "upper_mark_eV": -0.6}, "S 3p": {"electrons_per_atom": 3.7, "centre_eV": -3.51, "lower_mark_eV": -7.5, "upper_mark_eV": -0.9}}, "shares_within_0.3_eV_of_the_valence_band_top_percent": {"C 2p": 69, "N 2p": 24, "O 2p": 4, "H 1s": 1, "the rest": 2}, "shares_within_0.3_eV_of_the_conduction_band_bottom_percent": {"C 2p": 80, "N 2p": 14, "O 2p": 1, "S 3p": 1, "the rest": 4}, "shares_of_the_highest_filled_state_percent": {"C 2p": 72, "N 2p": 23, "O 2p": 3, "the rest": 2}, "shares_of_the_lowest_empty_state_percent": {"C 2p": 80, "N 2p": 13, "O 2p": 1, "S 3p": 1, "the rest": 4}}, "ground_state": {"method": "r²SCAN+rVV10", "program": "our DFT code", "energy_above_hull_meV_per_atom": 220, "magnetic_order": "none"}, "notes_on_the_results": {"notes": ["The remaining notes are on the crystal's structure and ground state.", "Its volume ends 6% smaller than in the measured structure from which it began. The calculation leaves out thermal and zero-point expansion."]}, "run_times": {"this_property": ["Our DFT code, r²SCAN+rVV10 single point with density of states (78 atoms, 36 k-points, 245-point k-mesh for the density of states): 5.4 min on 16 vCPUs (Intel Xeon)."]}}